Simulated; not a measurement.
{"formula": "Ba7InSb2O2", "space_group": "I4/mmm", "property": "Mössbauer parameters", "of": {"nucleus": "121Sb"}, "method": {"name": "r²SCAN+rVV10", "program": "dft", "known_error": "In our tests its isomer shifts missed 16 measured ones by 0.5 mm/s on average, and its quadrupole couplings missed 83 measured ones of various elements, three of them Sb's, by 10% in the median."}, "notes": ["The parameters are for atoms at rest. Velocities are for the γ ray of 37.13 keV. The coupling is eQVzz, for the ground level's tabulated quadrupole moment Q of −543 mb (Stone, IAEA, INDC(NDS)-0833, 2021).", "The hyperfine field rests on the calculated magnetic order, leaves out its orbital and dipolar parts, and isn't given as a value. At Sb in Pd₂MnSb it was 15% too large (Phys. Rev. C 13, OSTI 7362589).", "The isomer shift is against InSb, from the density at the nucleus by a straight line that is fitted to the measured shifts of 16 sites. In our tests that line put InSb itself at +0.47 mm/s, and not at zero. How well it ranks similar crystals hasn't been tested.", "Spin–orbit coupling is left out, which can move the gradients at and beside In and Sb. In our tests it moved some heavy elements' by next to nothing, and Bi's in Bi₂Se₃ by over half.", "The gradients are those of the magnetic state, whose order, uneven filling of the orbitals or slight distortion can give a site a gradient or an asymmetry that the structure's symmetry forbids.", "The remaining notes are on the crystal's structure and ground state.", "r²SCAN+rVV10 can give a metal moments that are too large, or that the real one lacks, and can choose the wrong order."], "caution": "The crystal's structure or ground state is in some doubt; see the notes after the results.", "structure": {"cell": {"a": 5.32, "c": 29.461}, "sites": [["Ba", "2a", 0, 0, 0], ["Ba", "4e", 0, 0, 0.2008], ["Ba", "8g", 0, 0.5, 0.0974], ["In", "2b", 0, 0, 0.5], ["Sb", "4e", 0, 0, 0.3194], ["O", "4e", 0, 0, 0.0978]], "relaxed_in": "r²SCAN+rVV10", "starting_structure": "a calculated one from the Alexandria database"}, "values": {"sites": {"Sb": {"isomer_shift_mm_per_s": 1.22, "quadrupole_coupling_mm_per_s": 2.63, "Vzz_1e21_V_per_m2": -6.0, "asymmetry": 0.15, "Vzz_axis": "along c (towards a neighbouring Ba)", "contact_hyperfine_field_T": null}}}, "ground_state": {"method": "r²SCAN+rVV10", "program": "dft", "energy_above_hull_meV_per_atom": 15, "magnetic_order": "antiferromagnetic"}, "notes_on_the_results": {"notes": ["At Sb the calculation gives a contact hyperfine field of size 0.5 T.", "By Löwdin's projections, Sb's valence shell holds 1.54 s and 4.00 p electrons, of which the p orbital along the axis of Vzz holds 1.35 electrons, and the two across it 1.32 each on average. These counts move charge from anions to cations, so they compare only between sites with like neighbours, and to about 0.03 electron. In our tests an imbalance of under 0.2 electron followed the gradient poorly. In a few test crystals an s electron was worth about −19 mm/s of shift, and a p electron +1.", "The remaining notes are on the crystal's structure and ground state.", "In its magnetic order, a distortion strains the crystal by up to 0.4% and shifts atoms by up to 0.04 Å, which is averaged out in the structure that is given.", "The ground state's bands, in r²SCAN+rVV10, touch or overlap only slightly, and that functional can close a real gap."]}, "run_times": {"this_property": ["r²SCAN+rVV10 single point with electric field gradients, 2 runs (48 atoms, spin-polarised): 8.3 min (40 k-points) and 18 min (80 k-points) on 16 vCPUs (AMD EPYC).", "r²SCAN+rVV10 single point, with its SCF unconverged (48 atoms, 144 k-points, spin-polarised): 76 min on 16 vCPUs (AMD EPYC).", "r²SCAN+rVV10 single point (48 atoms, 144 k-points, spin-polarised): 26 min on 32 vCPUs (AMD EPYC).", "Together these used 41 vCPU-hours."]}}